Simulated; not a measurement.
{"series": "Exchange of hydroxide, oxide or water for C₂H₄O₂, to give M(VI) with 1 × acetate, at a net charge of 0", "what_changes": "the element M", "about": "These values are gathered from the members' own records, and the series may have further members that aren't given here. A pair of members is compared in the methods that have both. The methods disagree on it if two put it in opposite orders, each by more than any stated margin, and it's otherwise too close to tell if one is within that margin. Signs are counted likewise. A percentage is null where the mean size is within the margin. Agreement between methods doesn't show that they're right.", "quantities": [{"quantity": "log₁₀ K of exchange, with 12 outer waters", "methods_and_checks": ["Single points in def2-TZVPD and SMD water, with any CCSD(T) in a local approximation (DLPNO) and near its basis limit, on B3LYP-D4's structures and vibrations of the lowest forms that a learned potential proposed, at 25 °C. Any CCSD(T) has ωB97M-V's outer waters. All methods share their arrangements, which scatter by about 6 kJ/mol a solute, so small differences between members may be chance. We found too few measured constants of this sort to check it. As a rough guide, this is the check of our binding constants. Against 553 binding constants that were measured, or follow from measured constants, ωB97M-V's values with 12 outer waters were 2.5 powers of ten off on average (50% of their mean size), with a mean error of +1.8.", {"for": ["Cr", "Mo", "W"], "about": "The local approximation can err more for a metal's oxo ions than for other species. On seven such reactions it was within 0.04 eV of canonical CCSD(T) for four, and off by 1.0, 2.2 and 2.3 powers of ten for the rest, the last being for HMnO₄'s pKa with no outer waters, which it puts at −2.0 against the canonical −4.3 (about 50% off)."}], "members": [{"member": "Cr", "note": "[CrO₂(OH)₂] + C₂H₄O₂ ⇌ [CrO₃(C₂H₄O₂)] + H₂O. Its record lists a doubt.", "ωB97M-V": -7.3, "PBE0-D3(BJ)": -9.5, "r²SCAN-D4": -10.0}, {"member": "Mo", "note": "[MoO₂(OH)₂(H₂O)] + C₂H₄O₂ ⇌ [MoO₂(C₂H₃O₂)(OH)(H₂O)₂].", "ωB97M-V": 3.8, "PBE0-D3(BJ)": 2.2, "r²SCAN-D4": 3.6, "CCSD(T)": 5.0}, {"member": "Ru", "note": "[RuO(OH)₄] + C₂H₄O₂ ⇌ [RuO₂(C₂H₃O₂)(OH)(H₂O)] + H₂O. Its record lists a doubt.", "ωB97M-V": 3.8, "PBE0-D3(BJ)": 4.7, "r²SCAN-D4": 3.7}, {"member": "W", "note": "[WO₂(OH)₂(H₂O)₂] + C₂H₄O₂ ⇌ [WO₂(C₂H₃O₂)(OH)(H₂O)₂] + H₂O.", "ωB97M-V": 1.6, "PBE0-D3(BJ)": 1.5, "r²SCAN-D4": 1.2, "CCSD(T)": 1.8}]}, {"quantity": "log₁₀ K of exchange, with no outer waters", "methods_and_checks": ["Single points in def2-TZVPD and SMD water, with any CCSD(T) in a local approximation (DLPNO) and near its basis limit, on B3LYP-D4's structures and vibrations of the lowest forms that a learned potential proposed, at 25 °C. Each species' form was chosen by ωB97M-V, allowing for outer waters, and so needn't be its lowest without them, or in another method. We found too few measured constants of this sort to check it. As a rough guide, this is the check of our binding constants. Against 553 binding constants that were measured, or follow from measured constants, ωB97M-V's values with no outer waters were 9.3 powers of ten off on average (185% of their mean size), with a mean error of +9.3.", {"for": ["Cr", "Mo", "W"], "about": "The local approximation can err more for a metal's oxo ions than for other species. On seven such reactions it was within 0.04 eV of canonical CCSD(T) for four, and off by 1.0, 2.2 and 2.3 powers of ten for the rest, the last being for HMnO₄'s pKa with no outer waters, which it puts at −2.0 against the canonical −4.3 (about 50% off)."}], "members": [{"member": "Cr", "note": "[CrO₂(OH)₂] + C₂H₄O₂ ⇌ [CrO₃(C₂H₄O₂)] + H₂O. Its record lists a doubt.", "ωB97M-V": -3.8, "PBE0-D3(BJ)": -3.8, "r²SCAN-D4": -4.2, "LC-ωPBE-D3(BJ)": -3.8}, {"member": "Mo", "note": "[MoO₂(OH)₂(H₂O)] + C₂H₄O₂ ⇌ [MoO₂(C₂H₃O₂)(OH)(H₂O)₂].", "ωB97M-V": -2.0, "PBE0-D3(BJ)": -2.2, "r²SCAN-D4": -1.1, "LC-ωPBE-D3(BJ)": -2.0, "CCSD(T)": -0.7}, {"member": "Ru", "note": "[RuO(OH)₄] + C₂H₄O₂ ⇌ [RuO₂(C₂H₃O₂)(OH)(H₂O)] + H₂O. Its record lists a doubt.", "ωB97M-V": -3.6, "PBE0-D3(BJ)": -2.1, "r²SCAN-D4": -3.0, "LC-ωPBE-D3(BJ)": -1.6}, {"member": "W", "note": "[WO₂(OH)₂(H₂O)₂] + C₂H₄O₂ ⇌ [WO₂(C₂H₃O₂)(OH)(H₂O)₂] + H₂O.", "ωB97M-V": -0.9, "PBE0-D3(BJ)": -0.4, "r²SCAN-D4": -0.5, "LC-ωPBE-D3(BJ)": -0.6, "CCSD(T)": -0.7}]}, {"quantity": "the product's shortest bond from the centre to that ligand, in Å", "methods_and_checks": ["B3LYP-D4 in C-PCM water, with no outer waters. Each species' form was chosen by ωB97M-V, allowing for outer waters, and so needn't be its lowest without them, or in another method."], "members": [{"member": "Cr", "note": "In [CrO₃(C₂H₄O₂)].", "B3LYP-D4": 1.901}, {"member": "Mo", "note": "In [MoO₂(C₂H₃O₂)(OH)(H₂O)₂].", "B3LYP-D4": 2.032}, {"member": "Ru", "note": "In [RuO₂(C₂H₃O₂)(OH)(H₂O)].", "B3LYP-D4": 2.013}, {"member": "W", "note": "In [WO₂(C₂H₃O₂)(OH)(H₂O)₂].", "B3LYP-D4": 2.023}]}]}